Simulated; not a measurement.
{"formula": "Ca0.5Y0.5VO3", "space_group": "Pnma", "property": "random alloy", "of": {"alloy": "Ca1-xYxVO3", "x": 0.5}, "method": {"name": "r²SCAN+U (U = 1 eV on V) on a special quasirandom cell of 80 atoms, at 0 K and without the entropy of mixing; the gap is HSE06's without spin–orbit coupling, from that cell's highest filled level to its lowest empty one", "program": "The DFT code, and icet 4.0 for the arrangement", "known_error": "In our tests on seven magnetic oxides of Ti or V, HSE06's gap was 0.9 to 2.2 eV wider than the measured one."}, "notes": ["Those differ slightly, which adds to the error of any difference between the runs, and can by itself fail a check.", "The gap is that of one small arrangement, whose outermost levels may lie on a few atoms, so it can differ in a larger cell.", "HSE06 can hold up the moments of an open d shell, and open a false gap in a compound that is really a metal, or make a real gap far too wide.", "r²SCAN+U can choose the wrong magnetic order for an end member, or give one to a crystal that really has none.", "The distances are means over each shared site's 8 nearest atoms.", "The formation energy is relative to fcc Ca, hcp Y (ferromagnetic in r²SCAN, unlike the real metal; the moments lower that metal by about 40 meV per Y atom), V's fitted energy and O₂'s fitted energy."], "caution": "Some of these results are doubtful; see the notes after them.", "values": {"band_gap_eV": 1.22, "mixing_energy_meV_per_atom": -4.1, "interaction_parameter_eV_per_shared_site": -0.082, "formation_energy_eV_per_atom": -3.119, "net_spin_moment_μB_per_atom": 0.3, "mean_sizes_of_spin_moments_in_atomic_spheres_μB": {"V": 1.16}, "density_g_per_cm3": 4.93, "volume_Å3_per_atom": 11.01, "volume_above_vegards_law_percent": -0.2, "mean_nearest_neighbour_distances_Å": {"Ca–O": 2.49, "Y–O": 2.42}}, "structure": {"cell": {"a": 5.492, "b": 7.57, "c": 5.296}, "sites": [[{"Ca": 0.5, "Y": 0.5}, "4c", 0.0565, 0.25, 0.4858], ["V", "4a", 0, 0, 0], ["O", "4c", 0.4721, 0.25, 0.592], ["O", "8d", 0.2038, 0.5483, 0.7007]], "relaxed_in": "r²SCAN+U", "starting_structure": "one between the relaxed CaVO3 and YVO3, both begun in the structure of CaVO3, which is a calculated one from the Materials Project"}, "ground_state": {"method": "r²SCAN+U", "program": "dft", "energy_above_hull_meV_per_atom": 9}, "notes_on_the_results": {"notes": ["Among measured and predicted phases the hull is of CaYV2O6 (P2_1), and lies 13 meV per atom below the end members in this structure, from which the mixing energy is taken.", "The cell's spins were started in the ferromagnetic order that was found for YVO3, with its ions' orbitals filled as in the end members. Another cell, which was started in CaVO3's order, gave a mixing energy of −3.1 meV per atom, at x = 0.5. No other start was tried, so a lower state may exist, and a real alloy's spins may be disordered. The mixing energy is taken from each end member's own lowest state, which for CaVO3 is antiferromagnetic.", "A U can give moments to a compound with one d electron that really has none, as it does the metal SrVO₃, and VO₂, whose ions really pair. An end member here has similarly small moments, so the alloy's values may share that doubt.", "The structure is the supercell's average, in CaVO3's symmetry, and the atoms lie up to 0.15 Å from its sites. A learned potential took the relaxation's first steps, and DFT finished it.", "The crystal lies 9 meV per atom above another structure of this formula, one built by analogy with a form of CaNdMn₂O₆, in space group P2_1. That structure has a formation energy of −3.128 eV per atom and 11.0 Å³ per atom, and is listed with 20 atoms in its primitive cell. On its own mesh of k-points, that structure's gap is 0.6 eV in r²SCAN+U (a full calculation may find another magnetic order, and a gap that differs by about 1 eV)."]}, "run_times": {"this_property": ["r²SCAN+U single point, 28 runs (20 atoms): from 9 s (90 k-points, light settings) to 45 s (96 k-points, spin-polarised, light settings) on 4 vCPUs (AMD EPYC), summing to 9.9 min.", "r²SCAN+U single point, 93 runs (spin-polarised): from 10 s (20 atoms, 192 k-points, light settings) to 15 min (80 atoms, 48 k-points) on 16 vCPUs, summing to 76 min.", "r²SCAN+U search for the lowest filling of the orbitals, 7 runs (20 atoms, spin-polarised, light settings): from 15 s to 9.0 min (both of those: 18 k-points) on 4 vCPUs (AMD EPYC), summing to 24 min.", "r²SCAN+U relaxation, 22 runs (spin-polarised): from 16 s (20 atoms, 36 k-points, 5 steps) to 12 min (80 atoms, 3×3×3 k-mesh, 7 steps) on 16 vCPUs (AMD EPYC), summing to 26 min.", "r²SCAN+U single point with band energies, 5 runs (20 atoms, 200 k-points, spin-polarised): from 16 s (bands at 10 k-points) to 32 s (bands at 181 k-points) on 16 vCPUs (AMD EPYC), summing to 2.0 min.", "The learned potential PET-OMat, first guess at the structure, which DFT may not use (20 atoms): 9 s on 4 vCPUs (AMD EPYC).", "The learned potential PET-OMat, relaxations of the shaken end members, with the choice of their supercell (80 atoms): 37 s on 4 vCPUs (AMD EPYC).", "icet and the learned potential PET-OMat, search for a special quasirandom structure, and its relaxation to start DFT from (80 atoms): 1.8 min on 4 vCPUs (AMD EPYC).", "r²SCAN+U relaxation, unconverged, 5 runs (80 atoms, 3×3×3 k-mesh, spin-polarised, 6 steps): 17 to 28 min each on 16 vCPUs (AMD EPYC), summing to 1.8 h.", "r²SCAN+U relaxation, with its SCF unconverged, 3 runs (80 atoms, 3×3×3 k-mesh, spin-polarised): 28 to 33 min each on 16 vCPUs (AMD EPYC), summing to 89 min.", "r²SCAN+U relaxation, unconverged, 2 runs (80 atoms, 3×3×3 k-mesh, spin-polarised, 6 steps): 3.3 to 3.5 h each on 32 vCPUs (AMD EPYC).", "r²SCAN+U relaxation (80 atoms, 3×3×3 k-mesh, spin-polarised, 7 steps): 3.2 h on 32 vCPUs (AMD EPYC).", "r²SCAN+U single point (80 atoms, 48 k-points, spin-polarised): 9.3 min on 16 vCPUs (AMD EPYC).", "r²SCAN+U single point with band energies, 2 runs (80 atoms, 48 k-points, spin-polarised): 15 min (bands at 81 k-points) and 17 min (bands at 120 k-points) on 16 vCPUs (AMD EPYC).", "HSE06 single point with band energies (80 atoms, 8 k-points, bands at 3 k-points, spin-polarised): 6.6 min on 32 vCPUs (AMD EPYC).", "Together these used 418 vCPU-hours.", "Its runs, timed or not, include those on its pure end members."]}}